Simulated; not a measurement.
{"title": "Infrared bands before and after a step.", "sort": "dissociative adsorption", "process": "epitaxy on Si from the vapour, or its doping, pretreatment or contamination", "equation": "SnH₄(g) → SnH₃* + H*", "surface": "Each dangling bond bears H, except at the reacting site. The site is two bonded surface atoms (Si and Si), which are bare. What it costs to uncover a site isn't counted. In the equation, * marks a group on the surface.", "molecules": ["stannane"], "series": [{"what_changes": "the reaction", "here": "SnH₄(g) → SnH₃* + H*"}, {"series": "dissociative adsorption, as the face changes (reaction: SnH₄(g) → SnH₃* + H*; crystal: Si; cover of the other sites: H)", "what_changes": "the face"}, {"what_changes": "the crystal", "here": "Si, at two bonded surface atoms (bare Si and bare Si)"}, {"what_changes": "the site", "here": "at two bonded surface atoms (bare Si and bare Si)"}], "method": {"structures": "The slab has 5 atomic layers, and was built at the bulk's r²SCAN+rVV10 lattice constants. Its lowest layer is held, as is the underside's ending of H. The top's reconstruction and cover were chosen, and weren't tested against others. A learned potential (or in a few steps a rule) proposed the step's product, and r²SCAN+rVV10 in our DFT code relaxed it and the surface before the step. Lower forms may exist. The periodic cell is 11.53 by 10.87 Å at 90°, with about 10 Å of vacuum along z. For this record each method relaxed all but the 24 held atoms again, in that same cell, by our quasi-Newton optimiser on VASP's forces, to 0.015 eV/Å unless a doubt says otherwise.", "dft": "Plane-wave PAW DFT in VASP 6.6.1, with a cutoff of 520 eV, a 2×2 mesh of k-points shifted from Γ by 0.5 and 0.5 of a step, Gaussian smearing of 0.02 eV, a dipole correction, and no spin unless a note says so. A value is r²SCAN+rVV10's unless it names another method.", "vibrations": "Each method's force constants are from central differences of its forces, at ±0.03 Å, or ±0.015 Å for an H on C, N, O, F or another H. Only the atoms whose positions are listed move: the added and the reacting groups, some other groups whose bond to H the step stretches, shortens or turns, and some of the atoms that hold them. The others are held in place, and atoms that a translation of the slab relates share their constants.", "bands": "A band gathers nearby modes with one assignment, and gives their summed intensity and their mean wavenumber, weighted by the intensities of r²SCAN+rVV10's modes. Another method's modes, and those with every moving H replaced by D, are matched by overlap, and left out where that is poor. Modes under 300 cm⁻¹ aren't given, nor the slab's own, nor most that are dark because like groups move out of phase. A band's coupling is the kinetic energy that the held neighbours would have as free masses, as a share of its own. It's stated from 4%, where the band is less sure, and the band is left out from 8%, or from 30% for a ligand's own motion. Some that are given still lie among the slab's own phonons, and would mix with them.", "assignments": "Our code makes the assignments, by each bond's share of the potential energy and the bends' kinetic energies. Shares are rough for bends, and for bonds in a ring or a bridge, so a name with a share under half is unsure too. “On” lists a group's bonded neighbours, and a dash says nothing of a bond's order. Symmetric and antisymmetric compare a bridge's bonds to like atoms, and otherwise the like bonds of the atom that is named first. A force constant is the Cartesian one between the bond's two atoms, along the bond, and not a valence one.", "intensities": "An intensity is the usual double-harmonic one, per mole of cells, for only the named directions of the field. The normal one is from the slope of the whole cell's dipole, so it includes the slab's screening, and is that for a field in the vacuum. That slope is found from the forces in fields of ±0.1 V/Å. The in-plane one sums both directions, from PBEsol's Born charges by perturbation theory, with no dipole correction. These are rough on so few k-points, and what their sum misses zero by is taken off the slab's own heavy atoms. ", "anharmonicity": "“With anharmonicity” is an estimate for stretches of H, which takes each bond as a Morse oscillator whose exponent is from DFT's forces at ±0.06 Å, with one exponent for all of a carbon's H. It's rough for hydrogen-bonded groups."}, "known_errors": ["Against 31 measured bands of groups on semiconductors, r²SCAN+rVV10's wavenumbers (with anharmonicity for stretches of H, and otherwise harmonic) are a median 0.6% off, or 12 cm⁻¹, with 12 too high. 30 are within 6%, and the worst is 7% off. Of 23 differences of 20 cm⁻¹ or more between like bands, 23 have the right sign, and their median error is 30%. That passed our marks, which were a median of 2.5%, nine in ten within 6%, four signs in five, and differences to 50%.", "Intensities weren't checked on surfaces. In 21 measured bands of 8 small gases, r²SCAN+rVV10's are a median 18% off, and lie between 0.7 and 1.6 times the measured ones, which are themselves unsure by 10 to 20%.", "On 10 structures, letting one more shell of atoms move moved the bands above 1200 cm⁻¹ by a median of under 0.1% (at most 0.9%), and moved or split the lower ones by a median 0.7% (at most 7.4%). The former's intensities of over 10 km/mol changed by a median of under 1% (at most 87%).", "On 10 structures, a cutoff of 800 eV with finer grids (or on a metal a finer k-mesh and semicore shells) moved the bands above 1200 cm⁻¹ by a median 0.4% (at most 0.9%), and moved or split the lower ones by a median 0.2% (at most 2.1%). The former's intensities of over 10 km/mol changed by a median 3% (at most 25%).", "Wavenumbers are unscaled, and are for this one structure at rest, with its periodic images moving in phase. Overtones, Fermi resonances, line widths, temperature, other conformers and sites, and coupling to groups that are held are all left out."], "before_the_step": {"moving_atoms": "SiH", "modes_given": "3 of 6", "bands": [{"assignment": "Si–H stretch of SiH on three Si", "at": "Si8", "modes": 1, "harmonic_per_cm": {"r²SCAN+rVV10": 2140, "rev-vdW-DF2": 2064, "PBEsol": 2079}, "with_anharmonicity_per_cm": 2059, "harmonic_with_D_per_cm": 1539, "bond_Å": {"r²SCAN+rVV10": 1.496, "rev-vdW-DF2": 1.509, "PBEsol": 1.509}, "force_constant_eV_per_Å2": 15.7}, {"assignment": "bend of SiH on three Si", "at": "Si8", "modes": 2, "harmonic_per_cm": {"r²SCAN+rVV10": 626, "rev-vdW-DF2": 603, "PBEsol": 589}, "range_per_cm": [619, 632], "harmonic_with_D_per_cm": 469, "normal_intensity_km_per_mol": {"r²SCAN+rVV10": 1.2, "rev-vdW-DF2": 1.2, "PBEsol": 0.8}}], "agreement": "rev-vdW-DF2's wavenumbers lie a mean 3.6% below r²SCAN+rVV10's. PBEsol's wavenumbers lie a mean 4.4% below r²SCAN+rVV10's.", "positions_Å": "Si8 3.84 6.81 13.62; H78 3.86 5.91 14.82"}, "after_the_step": {"moving_atoms": "SnSi₃H₅", "modes_given": "12 of 27", "bands": [{"assignment": "Si–H stretch of SiH on three Si", "at": "Si2 Si8", "modes": 2, "harmonic_per_cm": {"r²SCAN+rVV10": 2155, "rev-vdW-DF2": 2081, "PBEsol": 2087}, "range_per_cm": [2145, 2163], "with_anharmonicity_per_cm": 2076, "harmonic_with_D_per_cm": 1550, "bond_Å": {"r²SCAN+rVV10": 1.494, "rev-vdW-DF2": 1.506, "PBEsol": 1.508}, "force_constant_eV_per_Å2": 15.9}, {"assignment": "Sn–H stretch of SnH₃ on Si", "at": "Sn83", "modes": 1, "harmonic_per_cm": {"r²SCAN+rVV10": 1927, "rev-vdW-DF2": 1855, "PBEsol": 1878}, "with_anharmonicity_per_cm": 1862, "harmonic_with_D_per_cm": 1369, "normal_intensity_km_per_mol": {"r²SCAN+rVV10": 0.8, "rev-vdW-DF2": 0.2, "PBEsol": 0.0}, "in_plane_intensity_km_per_mol": {"PBEsol": 370}, "bond_Å": {"r²SCAN+rVV10": 1.707, "rev-vdW-DF2": 1.719, "PBEsol": 1.712}, "force_constant_eV_per_Å2": 12.9}, {"assignment": "antisymmetric Sn–H stretch of SnH₃ on Si", "at": "Sn83", "modes": 1, "harmonic_per_cm": {"r²SCAN+rVV10": 1898, "rev-vdW-DF2": 1827, "PBEsol": 1855}, "with_anharmonicity_per_cm": 1834, "harmonic_with_D_per_cm": 1349, "normal_intensity_km_per_mol": {"r²SCAN+rVV10": 0.5, "rev-vdW-DF2": 0.0, "PBEsol": 0.0}, "in_plane_intensity_km_per_mol": {"PBEsol": 260}, "bond_Å": {"r²SCAN+rVV10": 1.716, "rev-vdW-DF2": 1.729, "PBEsol": 1.72}, "force_constant_eV_per_Å2": 12.4}, {"assignment": "symmetric Sn–H stretch of SnH₃ on Si", "at": "Sn83", "modes": 1, "harmonic_per_cm": {"r²SCAN+rVV10": 1891, "rev-vdW-DF2": 1814, "PBEsol": 1843}, "with_anharmonicity_per_cm": 1826, "harmonic_with_D_per_cm": 1340, "normal_intensity_km_per_mol": {"r²SCAN+rVV10": 61, "rev-vdW-DF2": 60, "PBEsol": 53}, "in_plane_intensity_km_per_mol": {"PBEsol": 1.5}, "bond_Å": {"r²SCAN+rVV10": 1.716, "rev-vdW-DF2": 1.729, "PBEsol": 1.72}, "force_constant_eV_per_Å2": 12.4}, {"assignment": "antisymmetric deformation of SnH₃ on Si", "at": "Sn83", "modes": 2, "harmonic_per_cm": {"r²SCAN+rVV10": 719, "rev-vdW-DF2": 688, "PBEsol": 683}, "range_per_cm": [715, 725], "harmonic_with_D_per_cm": 510}, {"assignment": "umbrella of SnH₃ on Si", "at": "Sn83", "modes": 1, "harmonic_per_cm": {"r²SCAN+rVV10": 667, "rev-vdW-DF2": 640, "PBEsol": 628}, "harmonic_with_D_per_cm": 481}, {"assignment": "bend of SiH on three Si", "at": "Si2 Si8", "modes": 4, "harmonic_per_cm": {"r²SCAN+rVV10": 630, "rev-vdW-DF2": 608, "PBEsol": 591}, "range_per_cm": [612, 642], "by_field_per_cm": {"normal": 639, "in_plane": 630}, "harmonic_with_D_per_cm": 475}], "strongest_left_out_for_their_coupling": ["rock of SnH₃ on Si"], "agreement": "rev-vdW-DF2's wavenumbers lie a mean 3.8% below r²SCAN+rVV10's, and it agrees on the order of 5 of 5 pairs of bands 20 to 200 cm⁻¹ apart. PBEsol's wavenumbers lie a mean 3.9% below r²SCAN+rVV10's, and it agrees on the order of 5 of 5 pairs of bands 20 to 200 cm⁻¹ apart.", "positions_Å": "Si2 3.85 1.36 13.61; Si5 5.77 2.71 13.65; Si8 3.82 6.82 13.61; H78 3.75 5.94 14.82; Sn83 5.80 3.70 16.05; H84 3.86 0.50 14.83; H85 7.26 3.18 16.79; H86 5.70 5.39 16.23; H87 4.49 2.99 16.90"}, "difference_spectrum": {"about": "r²SCAN+rVV10's harmonic spectrum of the moving groups alone, after the step less before, for a field along the normal, with Gaussian lines 20 cm⁻¹ wide at half height. These are its largest peaks above 950 cm⁻¹ that come from the bands given, each as the km/mol of one line of the same height. A band that only shifts makes a loss beside a gain, though one of the two can be too low or too weak to be listed. Gases aren't included. Nor are any groups that were held, whose intensities can change by as much or more, as an adsorbate screens or turns them.", "peaks": [{"per_cm": 2162, "mostly": "Si–H stretch of SiH on three Si"}, {"per_cm": 2136, "mostly": "Si–H stretch of SiH on three Si"}, {"per_cm": 1891, "gain": 61, "mostly": "symmetric Sn–H stretch of SnH₃ on Si"}], "held_groups": "By PBEsol's forces in fields of ±0.1 V/Å, and with each bond as a local mode, the held bonds' stretches' summed normal intensity goes from 65 to 51 km/mol for 9 Si–H."}, "run_times": ["r²SCAN+rVV10 relaxation in VASP, after a rough warm-up in PBEsol, 2 runs (82 to 87 atoms): 321 to 326 s each on 32 vCPUs (AMD EPYC).", "r²SCAN+rVV10 force constants and dipole derivatives by finite differences in VASP, after a rough warm-up in PBEsol, 4 runs (82 to 87 atoms): 1,089 to 4,086 s each on 32 vCPUs (AMD EPYC).", "r²SCAN+rVV10 forces in two fields along the normal in VASP, after a rough warm-up in PBEsol, 2 runs (82 to 87 atoms): 356 to 500 s each on 32 vCPUs (AMD EPYC, Intel Xeon).", "rev-vdW-DF2 relaxation in VASP, after a rough warm-up in PBEsol, 2 runs (82 to 87 atoms): 600 to 1,021 s each on 16 vCPUs (AMD EPYC).", "rev-vdW-DF2 force constants and dipole derivatives by finite differences in VASP, after a rough warm-up in PBEsol, 3 runs (82 to 87 atoms): 1,068 to 4,897 s each on 16 vCPUs (AMD EPYC).", "rev-vdW-DF2 forces in two fields along the normal in VASP, after a rough warm-up in PBEsol, 2 runs (82 to 87 atoms): 441 to 686 s each on 16 vCPUs (AMD EPYC).", "PBEsol relaxation in VASP, after a rough warm-up in PBEsol, 2 runs (82 to 87 atoms): 325 to 379 s each on 16 vCPUs (AMD EPYC).", "PBEsol force constants and dipole derivatives by finite differences in VASP, after a rough warm-up in PBEsol, 3 runs (82 to 87 atoms): 885 to 2,741 s each on 16 vCPUs (AMD EPYC).", "PBEsol Born charges by perturbation theory in VASP, after a rough warm-up in PBEsol, 2 runs (82 to 87 atoms): 1,139 to 1,225 s each on 16 vCPUs (AMD EPYC).", "PBEsol forces in two fields along the normal in VASP, after a rough warm-up in PBEsol, 2 runs (82 to 87 atoms): 242 to 425 s each on 16 vCPUs (AMD EPYC)."]}